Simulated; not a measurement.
{"property": "capture of carriers at a defect's level", "host": "crystalline InGaZnO₄, with Ga and Zn ordered in rows", "formula": "InGaZnO4", "space_group": "P2/m", "defect": "Ga on a site of Zn next to Zn on a site of Ga", "symbol": "Ga_Zn–Zn_Ga", "level": "(+1/0)", "method": "Every value is calculated by DFT, and not measured, in our plane-wave PAW DFT code. Each is under its method's name: the screened hybrid HSE06; DD-r²SCAN, which is r²SCAN with a share of 1/ε∞ = 0.247 of unscreened exact exchange; the middle-range hybrid HISS; or plain r²SCAN, whose gap is too narrow. The cell has 168 sites, on r²SCAN's lattice, with one mean-value k-point and smooth cutoffs centred on 510 eV (HSE06 and HISS) and 540 eV (DD-r²SCAN and r²SCAN). Each charge's start came from a search of many sites, shapes and spins in r²SCAN and HSE06, on an earlier build. HSE06 relaxed those starts. To find two states that a downhill path joins, one charge's structure is then given the other charge and relaxed. Each method relaxed both states at those spins, and followed each along the line through the minima, with closed shells kept unpolarised. Lower electronic states were searched for at both minima's structures, and not at the other points. The points take a looser SCF tolerance than the default, which moved a test's energy by under 0.2 meV. Where the carrier leaves its orbital on the defect, the difference of the two curves is extended as a straight line. Levels have Kumagai and Oba's correction (Phys. Rev. B 89, 195205), and count from that method's own band edges. The ions beyond the cell are added, as a second vibration that a point charge displaces, to the relaxation energies, Huang–Rhys factors, light, barriers and cross-sections. Cross-sections follow Alkauskas, Yan and Van de Walle (Phys. Rev. B 90, 075202), on each method's anharmonic curves. All take HSE06's electron–phonon coupling with the bands within 26 meV of the edge, uncorrected for the cell's charge, and a point charge's Sommerfeld factor at HSE06's harmonic mean mass. That analysis is by our own code. There is no spin–orbit coupling, dispersion term, vibrational entropy or narrowing of the gap by vibrations.", "lab_check": {"result": "This kind missed most of the marks that were set before it was compared with measurements. Only its levels passed. The figures are HSE06's, mostly for Si, Ge and GaN, and no gate oxide or silicon nitride was checked.", "levels": "Passed in HSE06 and DD-r²SCAN, and missed in the other two. 55 of 57 were found, and missed by 0.13 eV on average (10% of the gap), and by up to 0.67. DD-r²SCAN's missed by 0.13, HISS's by 0.18 and r²SCAN's by 0.28. Differences within a host missed by 0.14 eV, which is 90% of their mean size, though those over 0.2 eV had the right sign in 93% of pairs. The only three in oxides (Ga₂O₃ and ZnO) were all about 0.4 eV too shallow (34 to 71% of their depth). HSE06's gaps of GaN and AlN are 8% too narrow, and the other hybrids' 5 to 16% too wide. Oxides' gaps may be further off.", "relaxation_energies": "Missed. 20 were too large by 0.17 eV on average (53% of the measured mean), as an offset and not a factor, and the other hybrids' were larger still. In GaN about 0.07 eV of that comes from how the measured ones are defined. Changes within a host were good to 28%, and those over 0.1 eV had the right sign in 96% of pairs. Ten phonon energies were 37% too low, largely as they leave out the ions beyond the cell.", "light": "Missed. All 16 energies were too low, by 0.45 eV on average (17%; DD-r²SCAN's missed by 12% and HISS's by 11%) and by up to 1.3 in ZnO, though changes over 0.2 eV within a host all had the right sign. Ten widths in GaN were within 11% on average, but their order was unreliable.", "cross_sections": "Missed badly. 30 of 44 got a value. The 16 that release under three times their relaxation energy were off by a median factor of 10, and by up to 10⁵. The other 14 were off by a median factor of about 6,000, and by up to 10¹⁰ or more, nearly all too low, as were all 7 at attractive centres.", "barriers": "Missed. The cross-sections' own had a value for only 11, which missed by 0.02 eV on average, or as much as their size. Of the 16 classical barriers on the curves, 8 were under 0.1 eV, and the rest were 0.12 to 2.3 eV. So a high barrier or a small cross-section here doesn't show that the real capture is slow."}, "known_error": "A random sample, of 69 levels of 25 defects, was repeated in HSE06 in a cell about twice as large, at one k-point. In gaps over 2 eV the levels moved by 0.3% of the gap on average, the relaxation energies by 1.5% of their mean and the barriers by 5% of theirs. In narrower gaps those were 1.3%, 7% and 27%, the last mostly in a few cases. Cross-sections typically moved under twofold, but at worst by over 10⁵ (in Ge). By the later, fuller set of those repeats, about one in nine distances between the minima, and one in seven Huang–Rhys factors, moved by 10% or more. Searching 26 crossings in all coordinates changed their barriers by about 20% of their mean, and lowered 5 by over 0.1 eV. In a small cell, VASP's HSE06 repeated 172 sums of the two relaxation energies to 0.3% of their mean in the wider gaps, and to 0.5% in the narrower. In one more it ended in another electronic state, and was 55% higher. A barrier that rests on an extended curve is rough. Searching 61 defects again, with three times the random moves, found a lower state at 7 of their 183 stable charges (4%).", "definitions": "Q is the mass-weighted distance along the straight line from the higher charge's minimum (x = 0) to the lower's (x = 1). A charge's relaxation energy is its energy at the other's structure above its own minimum. Its phonon energy is from the cell's curvature along Q about that minimum, and its Huang–Rhys factor counts the phonons in its relaxation. A barrier on the curves is the least classical energy at which the two states meet, with the carrier at its band's edge. Tunnelling or a crossing off the line can make a real activation energy far lower, and a repulsive centre's field adds to it. Marcus's is (released − λ)²/4λ, for the mean relaxation energy λ, where the two are within twofold. A capture is inverted if it releases more than the final charge's relaxation energy. Light's energies are vertical ones, between the level and that band's edge. They're given where they lie in the gap and both charges keep the carrier on the defect, and don't show that it glows. A width is at half height, for a Gaussian. It takes one vibration along the line for all those in the cell, and so is narrower than they would give wherever soft and stiff ones both take part. A cross-section is for direct capture by many phonons alone, into one final structure, and is the coefficient over √(3kT/m), with the density-of-states mass. It leaves out capture through excited or hydrogen-like states, other vibrations, Auger capture and light, so a real one can be far larger. The carrier is taken to be in its band, though many oxides trap holes by themselves. A host's atom between the sites, with an empty site beside it, has sometimes just swung aside by about 1 Å, with its bonds whole. A small v is a vacancy.", "notes_with_values_in_HSE06_unless_they_name_another_method": ["Some of these results are doubtful; see the notes after them."], "band_gap_eV": {"HSE06": 3.02, "DD-r²SCAN": 4.08, "HISS": 4.04, "r²SCAN": 1.79}, "level_above_valence_band_eV": {"HSE06": 0.16, "DD-r²SCAN": 0.78, "HISS": 0.66}, "distance_between_the_minima_u½Å": {"HSE06": 2.81, "DD-r²SCAN": 3.27, "HISS": 3.39}, "longest_move_of_an_atom_Å": {"HSE06": 0.15, "DD-r²SCAN": 0.18, "HISS": 0.19}, "part_of_each_relaxation_energy_from_ions_beyond_the_cell_eV": 0.26, "states": [{"charge": 1, "net_spin_μB": 1, "structure_in_HSE06": "One Zn lies on a 5-fold site of Ga, with 5 O at 1.94 to 2.37 Å. One Ga lies on a 5-fold site of Zn, with 5 O at 1.87 to 2.12 Å. Those two atoms are 3.18 Å apart.", "relaxation_is_a_rough_one_from_an_extended_curve_in": "HSE06, DD-r²SCAN and HISS", "relaxation_energy_eV": {"HSE06": 0.71, "DD-r²SCAN": 0.9, "HISS": 1.08}, "phonon_energy_meV": {"HSE06": 22, "DD-r²SCAN": 25, "HISS": 26}, "Huang_Rhys_factor": {"HSE06": 24.0, "DD-r²SCAN": 29.0, "HISS": 35.0}}, {"charge": 0, "net_spin_μB": 0, "structure_in_HSE06": "One Zn lies on a 5-fold site of Ga, with 5 O at 1.97 to 2.45 Å. One Ga lies on a 5-fold site of Zn, with 5 O at 1.86 to 2.10 Å. Those two atoms are 3.21 Å apart.", "relaxation_energy_eV": {"HSE06": 1.06, "DD-r²SCAN": 1.29, "HISS": 1.39}, "phonon_energy_meV": {"HSE06": 30, "DD-r²SCAN": 30, "HISS": 30}, "Huang_Rhys_factor": {"HSE06": 30.0, "DD-r²SCAN": 38.0, "HISS": 41.0}}], "electron_capture": {"reaction": "Ga_Zn–Zn_Ga(+1) + e⁻ → Ga_Zn–Zn_Ga(0)", "centre": "attractive", "energy_released_eV": {"HSE06": 2.86, "DD-r²SCAN": 3.3, "HISS": 3.38}, "Marcus's_barrier_eV": {"HSE06": 1.1, "DD-r²SCAN": 1.11, "HISS": 0.94}, "emitted_light_eV": {"HSE06": 1.8, "DD-r²SCAN": 2.01, "HISS": 1.99}, "its_width_at_0_K_eV": {"HSE06": 0.51, "DD-r²SCAN": 0.52, "HISS": 0.53}, "doubts_on_the_cross_section": "An attractive centre often captures much faster through its hydrogen-like states.", "direct_multiphonon_cross_section_at_300_K_cm²": {"HSE06": 4.4e-23, "DD-r²SCAN": "under 1e-24", "HISS": 1.8e-24}, "in_HSE06": {"coupling_eV_per_u½Å": 0.004, "coupling_taken_at": "Ga_Zn–Zn_Ga(+1)", "Sommerfeld_factor_at_300_K": 6.9, "coefficient_at_300_K_cm³_per_s": 1e-15, "cross_section_cm²": {"150 K": "under 1e-24", "450 K": 1.1e-21}, "its_activation_energy_near_300_K_eV": 0.2}}, "hole_capture": {"reaction": "Ga_Zn–Zn_Ga(0) + h⁺ → Ga_Zn–Zn_Ga(+1)", "centre": "neutral", "energy_released_eV": {"HSE06": 0.16, "DD-r²SCAN": 0.78, "HISS": 0.66}, "barrier_rests_on_an_extended_curve_in": "HSE06, DD-r²SCAN and HISS", "barrier_on_the_curves_eV": {"DD-r²SCAN": 0.01, "HISS": 0.05}, "Marcus's_barrier_eV": {"HSE06": 0.15, "DD-r²SCAN": 0.02, "HISS": 0.07}, "absorbed_light_that_frees_the_carrier_eV": {"HSE06": 1.22, "DD-r²SCAN": 2.07, "HISS": 2.05}, "doubts_on_the_cross_section": "A value over 2.1e-14 cm² passes what s-wave scattering allows at 300 K, so it only shows that the capture is very fast.", "direct_multiphonon_cross_section_at_300_K_cm²": {"HSE06": 1.7e-16, "DD-r²SCAN": 2.1e-14, "HISS": 3.5e-15}, "its_range_among_the_hybrids_in_decades": 2.1, "in_HSE06": {"coupling_eV_per_u½Å": 0.023, "coupling_taken_at": "Ga_Zn–Zn_Ga(+1)", "Sommerfeld_factor_at_300_K": 1.0, "coefficient_at_300_K_cm³_per_s": 1.4e-09, "cross_section_cm²": {"150 K": 2.8e-17, "450 K": 4e-16}, "its_activation_energy_near_300_K_eV": 0.06}}, "agreement_between_methods": {"the_level_lies": {"in the gap's lower half": "HSE06, DD-r²SCAN and HISS"}, "the_lower_barrier_on_the_curves_is": {"the hole's": "HSE06, DD-r²SCAN and HISS"}, "the_electron's_capture_is": {"inverted": "HSE06, DD-r²SCAN and HISS"}, "the_hole's_capture_is": {"not inverted": "HSE06, DD-r²SCAN and HISS"}, "range_of_λ_among_the_hybrids_as_percent_of_its_mean": 32}, "atoms_in_HSE06": {"orbital_that_takes_the_carrier": "By Löwdin's projections at x = 0.5 and one k-point, which can make like atoms differ, it has 49% on O8 (mostly p), 9% on O12 (mostly p) and 6% on O10 (mostly p), and 8% on the half of the atoms that is furthest from the defect.", "bonds_and_near_distances_that_change_most_Å_from_+1_to_0": ["Zn2–O8 2.474 → 2.192", "O8–Zn1 2.098 → 1.985", "Zn3–O8 2.065 → 1.966", "Zn2–O11 1.933 → 2.025", "Ga2–O8 1.943 → 1.863", "Zn3–O9 2.305 → 2.381"], "columns": "atom | place at x = 0, in Å from the defect's middle | move to x = 1, in Å | moments at x = 0 and 1, in μB | Bader charges likewise", "nearest_atoms": ["Zn1 | 0.05 0.93 1.29 | -0.10 0.07 -0.01 | 0.01 0.00 | 1.35 1.34", "Ga1 | -0.05 -0.93 -1.29 | 0.01 0.00 0.00 | 0.00 0.00 | 2.00 2.00", "O1 | 1.59 -1.82 -1.16 | 0.01 -0.01 0.01 | 0.00 0.00 | -1.35 -1.35", "O2 | -0.05 0.94 -1.07 | 0.04 -0.01 -0.09 | 0.01 0.00 | -1.34 -1.35", "O3 | -1.71 -1.87 -1.13 | 0.00 0.00 -0.01 | 0.00 0.00 | -1.35 -1.35", "O4 | 1.62 1.96 0.79 | -0.02 -0.01 -0.01 | 0.00 0.00 | -1.32 -1.32", "O5 | -0.10 -0.93 -3.23 | 0.00 -0.03 -0.01 | 0.00 0.00 | -1.33 -1.33", "O6 | -0.07 0.98 3.25 | 0.02 -0.01 0.02 | 0.03 0.00 | -1.30 -1.31", "O7 | 0.02 -1.02 0.82 | -0.01 0.02 -0.01 | 0.00 0.00 | -1.33 -1.33", "O8 | -1.71 2.04 1.03 | 0.00 -0.03 -0.13 | 0.71 0.00 | -0.86 -1.33", "Zn2 | -1.73 1.91 -1.44 | 0.01 0.03 0.15 | 0.02 0.00 | 1.35 1.36", "Zn3 | -3.44 0.94 1.27 | 0.08 0.06 0.00 | 0.01 0.00 | 1.36 1.35", "Ga2 | -1.69 3.97 1.24 | 0.00 -0.12 -0.04 | 0.00 0.00 | 1.99 1.98", "O9 | -3.42 0.95 -1.04 | -0.04 -0.02 -0.07 | 0.01 0.00 | -1.33 -1.34", "O10 | -3.31 1.00 3.23 | -0.02 -0.01 0.03 | 0.04 0.00 | -1.29 -1.31", "O11 | -1.76 1.93 -3.37 | 0.00 0.00 0.06 | 0.01 0.00 | -1.30 -1.30", "O12 | -1.65 3.80 -0.90 | 0.00 0.10 -0.11 | 0.08 0.00 | -1.29 -1.34"]}, "curves_in_HSE06": {"columns": "x | Q in u½Å | the cell's energy in eV above its own minimum, of Ga_Zn–Zn_Ga(+1) | of Ga_Zn–Zn_Ga(0). Brackets mark a point that the curve leaves out, as one charge's electrons are changing their state there or before it, and a dash one that wasn't obtained.", "points": ["-2.07 | -5.81 | 2.602 | 6.455", "-1.54 | -4.32 | 1.405 | 4.615", "-1.04 | -2.91 | 0.615 | 3.079", "-0.58 | -1.64 | 0.185 | 1.923", "0.00 | 0.00 | 0.000 | 0.801", "0.25 | 0.70 | 0.027 | 0.460", "0.50 | 1.40 | 0.094 | 0.209", "0.75 | 2.10 | (0.176) | 0.053", "1.00 | 2.81 | (0.251) | 0.000", "1.41 | 3.95 | (0.431) | 0.151", "1.80 | 5.06 | – | 0.619", "2.19 | 6.14 | – | 1.425", "2.56 | 7.20 | – | 2.637"]}, "host_crystal": {"primitive_cell_Å": ["6.6346 0.0248 0.0275", "-1.6479 2.8543 0.0000", "1.6985 0.9806 8.6074"], "supercell_matrix": [[-2, -3, 1], [0, 3, -1], [-1, -3, -1]], "nearest_image_Å": 13.2, "means_over_directions_in_r²SCAN": {"optical_permittivity": 4.05, "static_permittivity": 11.9, "mean_longitudinal_optical_phonon_meV": 70}, "masses_of_one_band_and_valley_in_HSE06": {"electron": {"density_of_states": 0.25, "harmonic_mean": 0.25}, "hole": {"density_of_states": 2.1, "harmonic_mean": 1.7}}}, "notes_on_the_results": {"notes_with_values_in_HSE06_unless_they_name_another_method": ["This Ga_Zn–Zn_Ga(+1) lies 0.06 eV above the lowest that was found at that charge, and so is metastable. The level between the two charges' lowest states is at 0.22 eV from the valence band's edge.", "In r²SCAN a carrier spread over the cell on relaxing, so there are no values."]}, "run_times": ["HSE06 relaxation and search for lower electronic states in our DFT code, 4 runs (168 atoms): 20 to 47 s each on one H100.", "HSE06 in our DFT code: both charges' relaxations, the points of both curves, and the searches for lower electronic states (168 atoms): 220 s on one H100.", "HSE06 relaxation of the perfect supercell, and band edges in the primitive cell, in our DFT code (168 atoms): 20 s on one H200.", "HSE06 electron–phonon couplings with the band edges in our DFT code (168 atoms): 114 s on one H100.", "DD-r²SCAN in our DFT code: both charges' relaxations, the points of both curves, and the searches for lower electronic states (168 atoms): 286 s on one H100.", "DD-r²SCAN relaxation of the perfect supercell, and band edges in the primitive cell, in our DFT code (168 atoms): 27 s on one H200.", "HISS in our DFT code: both charges' relaxations, the points of both curves, and the searches for lower electronic states (168 atoms): 281 s on one H100.", "HISS relaxation of the perfect supercell, and band edges in the primitive cell, in our DFT code (168 atoms): 41 s on one H200.", "r²SCAN in our DFT code: both charges' relaxations, the points of both curves, and the searches for lower electronic states (168 atoms): 1,098 s on 32 vCPUs (AMD EPYC 9755).", "r²SCAN relaxation of the perfect supercell, and band edges in the primitive cell, in our DFT code (168 atoms): 18 s on 32 vCPUs (AMD EPYC)."]}